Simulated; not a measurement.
{"formula": "La3Ir2Sn7", "space_group": "Cmmm", "property": "Mössbauer parameters", "of": {"nucleus": "119Sn"}, "method": {"name": "r²SCAN", "program": "dft", "known_error": "In our tests its isomer shifts missed 27 measured ones by 0.12 mm/s on average, and its splittings were typically a quarter off, and too large for tin(II)."}, "notes": ["The parameters are for atoms at rest. Velocities are for the γ ray of 23.87 keV. The splitting has the sign of eQVzz, for the excited level's tabulated quadrupole moment Q of −132 mb (Stone, IAEA, INDC(NDS)-0833, 2021). A site's number counts its element's sites in the structure's order.", "The isomer shift is against CaSnO₃ or SnO₂, from the density at the nucleus by a straight line that is fitted to the measured shifts of 27 sites. How well it ranks similar crystals hasn't been tested.", "Spin–orbit coupling is left out, which can move the gradients at and beside Ir and Sn. In our tests it moved some heavy elements' by next to nothing, and Bi's in Bi₂Se₃ by over half."], "values": {"sites": {"Sn1": {"isomer_shift_mm_per_s": 2.36, "quadrupole_splitting_mm_per_s": -0.9, "Vzz_1e21_V_per_m2": 10.9, "asymmetry": 0.02, "Vzz_axis": "along b"}, "Sn2": {"isomer_shift_mm_per_s": 1.84, "quadrupole_splitting_mm_per_s": -1.27, "Vzz_1e21_V_per_m2": 15.0, "asymmetry": 0.35, "Vzz_axis": "along a"}, "Sn3": {"isomer_shift_mm_per_s": 1.98, "quadrupole_splitting_mm_per_s": -2.04, "Vzz_1e21_V_per_m2": 24.4, "asymmetry": 0.2, "Vzz_axis": "along c"}, "Sn4": {"isomer_shift_mm_per_s": 1.98, "quadrupole_splitting_mm_per_s": -2.16, "Vzz_1e21_V_per_m2": 26.0, "asymmetry": 0.11, "Vzz_axis": "along a"}}, "mean_isomer_shift_mm_per_s": 1.99}, "structure": {"cell": {"a": 4.703, "b": 28.216, "c": 4.663}, "sites": [["La", "2a", 0, 0, 0], ["La", "4j", 0, 0.3182, 0.5], ["Ir", "4i", 0, 0.1293, 0], ["Sn", "2c", 0.5, 0, 0.5], ["Sn", "4i", 0, 0.2205, 0], ["Sn", "4i", 0, 0.413, 0], ["Sn", "4j", 0, 0.0862, 0.5]], "relaxed_in": "r²SCAN", "starting_structure": "a guess, made by putting other elements into another crystal's structure, and relaxing or resizing it with learned potentials"}, "ground_state": {"method": "r²SCAN", "program": "dft", "energy_above_hull_meV_per_atom": 21, "magnetic_order": "none"}, "notes_on_the_results": {"notes": ["By Löwdin's projections, Sn2's valence shell holds 1.37 s and 2.89 p electrons, of which the p orbital along the axis of Vzz holds 0.84 electrons, and the two across it 1.03 each on average; Sn3's valence shell holds 1.42 s and 2.66 p electrons, of which the p orbital along the axis of Vzz holds 0.75 electrons, and the two across it 0.95 each on average; Sn4's valence shell holds 1.42 s and 2.64 p electrons, of which the p orbital along the axis of Vzz holds 0.73 electrons, and the two across it 0.95 each on average. These counts move charge from anions to cations, so they compare only between sites with like neighbours, and to about 0.03 electron. In our tests such counts followed large changes of a gradient, but not always those of about 10%. In a few test crystals an s electron was worth about +3.6 mm/s of shift, and a p electron −0.4."]}, "run_times": {"this_property": ["r²SCAN single point with electric field gradients, 2 runs (12 atoms): 17 s (288 k-points) and 22 s (630 k-points) on 16 vCPUs (AMD EPYC).", "r²SCAN single point (12 atoms, 288 k-points): 20 s on 16 vCPUs (AMD EPYC).", "Together these used 16 vCPU-minutes."]}}